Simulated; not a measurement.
{"material": "amorphous La₀.₅Ta₀.₅O₁.₂₂N₀.₅₂ on 3C-SiC", "family": "amorphous insulators on silicon, germanium and other cubic channels", "design": {"channel": "3C-SiC", "host": "Ta", "guest": "La", "share": 0.5, "nitrogen": 0.3}, "what": "one cell of amorphous La₀.₅Ta₀.₅O₁.₂₂N₀.₅₂", "formula": "La17Ta17N18O41", "method": "Quenched from the melt with the learned potential PET-MAD, which also gave the vibrations, and relaxed with its cell in r²SCAN (our DFT code). The gap with vibrations is from one snapshot, so its difference from the gap at rest is noisy. A gap is at Γ. It passes over one filled level for every 20 anions, and up to as many empty ones that are spread over fewer than ten atoms. The optical permittivity is from r²SCAN in VASP.", "check_against_measurements": {"summary": "This method failed its check, against internal photoemission from one group on 12 channels and photoemission from seven groups on silicon. Between channels, a change in the insulator's conduction edge over the channel's valence edge was 0.68 eV off (root mean square), where 0.5 was allowed and predicting no change gives 0.70. A change of insulator was 0.69 eV off for electrons, against 0.64, and 0.87 for holes, against 0.92. Without silica, both were about twice as far off as predicting no change. Against internal photoemission, the conduction edges of insulators other than silica lay 0.5 eV too low on silicon, on average, and 0.5 eV too high on germanium. Barriers for holes were 0.7 eV too high on average, and Al₂O₃'s and HfO₂'s on silicon 0.9 to 2.3 eV too high. Nine of the alloy channels weren't compared, SiGe among them. The channel's gap, which the barrier for electrons subtracts, is unchecked, as are the density, the permittivity and the bonds.", "properties": {}}, "caveats": ["By our own rule, a cell is partly crystallised if its cations' strongest Bragg peak is over half a perfect crystal's. Glassy ones have 0.15 to 0.4 of it, and some lie between.", "The hybrid's gaps of these glasses can miss those of real films by about 2 eV either way. Silica's is 9.9 eV against a measured 8.9 (Afanas'ev and Stesmans, 2000)."], "quench_ps": 14.4, "partly_crystallised": false, "density_g_cm3": 7.162, "optical_permittivity_zz": 4.874, "gap_ev": {"r2scan": 3.055, "hse06": 3.884, "dielectric_dependent_pbe0": 4.283, "dielectric_dependent_pbe0_with_vibrations": 3.876}, "cations": {"La": {"anions_around": 6.882, "median_bond_angstrom": 2.529}, "Ta": {"anions_around": 5.294, "median_bond_angstrom": 1.987}}, "largest_force_left_ev_angstrom": 0.05, "structure_from_learned_potential": {"lattice_angstrom": [[11.405, 0.0, 0.0], [0.0, 11.405, 0.0], [0.0, 0.0, 11.405]], "sites_fractional": [["O", 0.28, 0.1334, 0.1706], ["N", 0.5045, 0.139, 0.0556], ["Ta", 0.614, 0.2539, 0.1106], ["Ta", 0.3282, 0.0352, 0.4731], ["Ta", 0.6954, 0.304, 0.5532], ["Ta", 0.1724, 0.8249, 0.5485], ["O", 0.0557, 0.5137, 0.285], ["N", 0.4234, 0.106, 0.352], ["La", 0.9295, 0.6682, 0.6671], ["O", 0.2741, 0.3878, 0.8587], ["O", 0.2068, 0.3696, 0.1549], ["Ta", 0.3008, 0.5731, 0.5737], ["La", 0.3349, 0.6439, 0.8721], ["La", 0.7661, 0.944, 0.1249], ["O", 0.903, 0.663, 0.452], ["N", 0.9007, 0.0552, 0.3156], ["N", 0.7664, 0.2793, 0.3987], ["La", 0.0708, 0.1423, 0.5607], ["N", 0.1979, 0.5348, 0.6996], ["Ta", 0.4355, 0.0475, 0.1881], ["La", 0.6402, 0.7873, 0.8409], ["O", 0.3124, 0.4311, 0.4755], ["O", 0.2639, 0.6492, 0.0752], ["O", 0.532, 0.3358, 0.2262], ["O", 0.6626, 0.9867, 0.7771], ["O", 0.4407, 0.814, 0.8473], ["O", 0.0288, 0.2607, 0.3806], ["La", 0.1284, 0.9801, 0.2063], ["N", 0.669, 0.4961, 0.5118], ["N", 0.6697, 0.7811, 0.0472], ["O", 0.8436, 0.8397, 0.7579], ["N", 0.7681, 0.1748, 0.1395], ["O", 0.8514, 0.2722, 0.892], ["O", 0.7341, 0.6035, 0.771], ["Ta", 0.9036, 0.1898, 0.0234], ["Ta", 0.0499, 0.6618, 0.3593], ["La", 0.3699, 0.9853, 0.7787], ["La", 0.3683, 0.3151, 0.6773], ["N", 0.7389, 0.1556, 0.6237], ["N", 0.3125, 0.8634, 0.4314], ["N", 0.1693, 0.6561, 0.4737], ["Ta", 0.4588, 0.8088, 0.527], ["O", 0.8565, 0.0411, 0.9609], ["La", 0.5024, 0.4514, 0.3832], ["Ta", 0.8871, 0.231, 0.2966], ["O", 0.9669, 0.5028, 0.7812], ["O", 0.6384, 0.342, 0.9776], ["O", 0.2792, 0.1894, 0.5435], ["O", 0.7398, 0.5376, 0.1027], ["N", 0.4638, 0.9743, 0.5733], ["O", 0.0553, 0.1274, 0.0605], ["Ta", 0.7996, 0.9868, 0.6761], ["La", 0.0429, 0.9362, 0.8657], ["O", 0.0694, 0.3624, 0.9582], ["O", 0.2122, 0.0515, 0.8809], ["N", 0.7797, 0.9162, 0.5232], ["O", 0.6596, 0.3784, 0.7155], ["N", 0.1229, 0.7522, 0.2358], ["O", 0.0795, 0.7964, 0.6835], ["O", 0.1133, 0.2898, 0.6995], ["O", 0.5656, 0.8367, 0.4028], ["La", 0.6165, 0.0524, 0.4308], ["O", 0.3253, 0.7448, 0.6358], ["O", 0.155, 0.76, 0.9056], ["La", 0.3382, 0.7261, 0.2604], ["Ta", 0.0561, 0.438, 0.126], ["N", 0.0047, 0.5793, 0.0442], ["O", 0.9531, 0.0447, 0.6985], ["O", 0.8209, 0.815, 0.2839], ["O", 0.5907, 0.7143, 0.6103], ["O", 0.0153, 0.864, 0.0599], ["Ta", 0.1043, 0.7129, 0.0596], ["N", 0.9315, 0.3285, 0.1531], ["La", 0.2384, 0.2708, 0.3306], ["N", 0.0474, 0.8667, 0.4407], ["Ta", 0.114, 0.4183, 0.7959], ["O", 0.4479, 0.1763, 0.7912], ["O", 0.5406, 0.2757, 0.515], ["O", 0.5288, 0.6005, 0.9522], ["O", 0.5418, 0.6248, 0.2441], ["Ta", 0.6118, 0.6335, 0.09], ["La", 0.6983, 0.6867, 0.4009], ["Ta", 0.6133, 0.5415, 0.6627], ["La", 0.2442, 0.2234, 0.9895], ["N", 0.4457, 0.5232, 0.6701], ["La", 0.819, 0.4723, 0.9274], ["O", 0.4211, 0.6443, 0.4463], ["O", 0.5935, 0.9996, 0.2323], ["O", 0.3476, 0.909, 0.1644], ["O", 0.2124, 0.9812, 0.6161], ["La", 0.6462, 0.1909, 0.8267], ["O", 0.1782, 0.074, 0.3834], ["Ta", 0.8928, 0.9103, 0.3975]]}, "structure_after_r2scan": {"lattice_angstrom": [[11.313, 0.225, 0.211], [0.225, 11.533, -0.151], [0.211, -0.151, 11.287]], "sites_fractional": [["O", 0.2903, 0.1325, 0.1639], ["N", 0.5232, 0.1263, 0.0461], ["Ta", 0.6174, 0.2351, 0.1277], ["Ta", 0.3158, 0.0331, 0.4768], ["Ta", 0.6894, 0.3042, 0.5616], ["Ta", 0.1672, 0.8282, 0.5532], ["O", 0.0264, 0.549, 0.2523], ["N", 0.4115, 0.0963, 0.3548], ["La", 0.9379, 0.6564, 0.6617], ["O", 0.273, 0.4084, 0.8818], ["O", 0.1901, 0.3664, 0.1603], ["Ta", 0.2893, 0.5752, 0.5705], ["La", 0.3544, 0.6339, 0.8688], ["La", 0.7914, 0.9484, 0.1188], ["O", 0.8998, 0.6633, 0.4564], ["N", 0.9115, 0.0505, 0.3077], ["N", 0.7533, 0.266, 0.4006], ["La", 0.0622, 0.1709, 0.5887], ["N", 0.1887, 0.5401, 0.706], ["Ta", 0.444, 0.0473, 0.1855], ["La", 0.6504, 0.7936, 0.8454], ["O", 0.3049, 0.43, 0.4755], ["O", 0.2908, 0.6484, 0.0725], ["O", 0.5101, 0.2996, 0.2464], ["O", 0.6528, 0.9948, 0.7871], ["O", 0.4515, 0.8042, 0.834], ["O", 0.0188, 0.2633, 0.3935], ["La", 0.1332, 0.9803, 0.209], ["N", 0.6695, 0.4907, 0.5062], ["N", 0.6676, 0.7919, 0.0588], ["O", 0.8405, 0.8445, 0.7524], ["N", 0.7821, 0.1722, 0.1405], ["O", 0.834, 0.2614, 0.89], ["O", 0.7364, 0.6135, 0.7489], ["Ta", 0.9157, 0.2004, 0.0208], ["Ta", 0.0488, 0.6849, 0.3548], ["La", 0.3712, 0.979, 0.7833], ["La", 0.3481, 0.3235, 0.6829], ["N", 0.734, 0.1621, 0.6364], ["N", 0.304, 0.8635, 0.4304], ["N", 0.1595, 0.6535, 0.4713], ["Ta", 0.4532, 0.8083, 0.5191], ["O", 0.8785, 0.0446, 0.956], ["La", 0.5032, 0.448, 0.3834], ["Ta", 0.8858, 0.2259, 0.2992], ["O", 0.9538, 0.4867, 0.7712], ["O", 0.6286, 0.3394, 0.0072], ["O", 0.2684, 0.1902, 0.5502], ["O", 0.7836, 0.5596, 0.0723], ["N", 0.4534, 0.9703, 0.5738], ["O", 0.058, 0.1197, 0.0771], ["Ta", 0.7939, 0.9938, 0.6802], ["La", 0.042, 0.9298, 0.8625], ["O", 0.048, 0.3278, 0.9655], ["O", 0.2063, 0.045, 0.8821], ["N", 0.7678, 0.9324, 0.5229], ["O", 0.6535, 0.3911, 0.724], ["N", 0.1388, 0.7589, 0.2264], ["O", 0.0769, 0.7919, 0.6912], ["O", 0.1296, 0.301, 0.7333], ["O", 0.5529, 0.8277, 0.3851], ["La", 0.6067, 0.0657, 0.4386], ["O", 0.3149, 0.7457, 0.6292], ["O", 0.1878, 0.7714, 0.9139], ["La", 0.356, 0.728, 0.2521], ["Ta", 0.0471, 0.4373, 0.1222], ["N", 0.0681, 0.5549, 0.9906], ["O", 0.9501, 0.0435, 0.6938], ["O", 0.8345, 0.8144, 0.2855], ["O", 0.5866, 0.7152, 0.595], ["O", 0.0041, 0.8383, 0.0516], ["Ta", 0.1235, 0.7058, 0.0514], ["N", 0.925, 0.3307, 0.1634], ["La", 0.2378, 0.2632, 0.3339], ["N", 0.0423, 0.8572, 0.4393], ["Ta", 0.1106, 0.4445, 0.8281], ["O", 0.4182, 0.1811, 0.8052], ["O", 0.5333, 0.275, 0.5296], ["O", 0.5695, 0.5973, 0.9417], ["O", 0.5676, 0.6043, 0.2402], ["Ta", 0.6389, 0.6369, 0.0856], ["La", 0.7043, 0.6855, 0.3957], ["Ta", 0.6082, 0.5509, 0.6537], ["La", 0.2419, 0.2182, 0.9811], ["N", 0.4397, 0.528, 0.6636], ["La", 0.7829, 0.457, 0.8916], ["O", 0.4141, 0.639, 0.4385], ["O", 0.609, 0.0287, 0.2373], ["O", 0.3734, 0.9072, 0.1583], ["O", 0.1942, 0.9827, 0.6195], ["La", 0.6196, 0.1937, 0.8414], ["O", 0.1687, 0.0757, 0.3872], ["Ta", 0.8901, 0.9176, 0.3991]]}, "run_times": ["r²SCAN and HSE06 on the channel's crystal in our DFT code (8 atoms): 9 s on 16 vCPUs (AMD EPYC).", "melt, quench and vibrations of the glass with PET-MAD, 6 runs (93 atoms): 2,244 to 2,349 s each on 4 vCPUs (AMD EPYC).", "r²SCAN relaxation of the glass in our DFT code, 6 runs (93 atoms): 164 to 508 s each on 16 vCPUs (AMD EPYC, Intel Xeon).", "levels of the glass in our DFT code, once with HSE06 and twice with dielectric-dependent PBE0, 6 runs (93 atoms): 208 to 1,402 s each on 16 vCPUs (AMD EPYC, Intel Xeon).", "melt and quench of the insulator on the channel with PET-MAD, 10 runs (224 atoms): 873 to 1,614 s each on 16 vCPUs (AMD EPYC).", "r²SCAN relaxation of the stack in our DFT code, 10 runs (224 atoms): 116 to 473 s each on 16 vCPUs (AMD EPYC, Intel Xeon)."]}